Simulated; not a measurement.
{"title": "Selective deposition: binding and first reactions of thiophene on amorphous Al₂O₃ with 7.2 OH per nm²", "series": [{"series": "Selective deposition: thiophene on each surface", "what_changes": "the surface"}, {"series": "Selective deposition: each inhibitor on amorphous Al₂O₃ with 7.2 OH per nm²", "what_changes": "the inhibitor"}], "method": {"slab": "The slab was cut from a glass that the learned potential PET-MAD-S 1.6 quenched from the melt, and that r²SCAN+rVV10 relaxed to zero stress. Its lower part is held, and carries three split water molecules. That potential placed the water, and annealed the slab, and r²SCAN+rVV10 then chose among several forms. For this record DFT relaxed all but the 52 held atoms of the slab's 111 (Al₃₆H₁₄O₆₁), in a periodic cell of 10.36 by 10.70 Å at 90° (1.11 nm²) that is 30 Å high.", "dft": "Plane-wave PAW DFT, with a cutoff of 540 eV (around which the plane waves fade out), the Γ point alone, Gaussian smearing of 0.01 eV and a dipole correction. Each gas is one molecule in a box, at the same cutoff. Structures were converged on r²SCAN+rVV10's own forces, to 0.03 eV/Å unless a doubt says otherwise, by our optimiser, in which a learned potential only chooses the next point. Each energy is then a single point with a search for lower electronic states, magnetic ones included. The values in HSE06-D3(BJ), optB88-vdW, rev-vdW-DF2 and ωB97M-V are such single points on r²SCAN+rVV10's structures, and not those methods' own minima or saddles.", "search_for_poses": "Poses of the whole molecule were proposed by the learned potential PET-MAD-S 1.6.0 and another learned potential, from 240 starts and by brief heating. DFT relaxed 6 of the lowest. The bound state is the lowest that stayed whole, of those and of the reactions' own starts, and a lower one may exist.", "search_for_reactions": "None of the sorts of reaction that we search suits this molecule and face, so only its binding was calculated. That doesn't show that it can't react.", "states": "All of these are r²SCAN+rVV10's, unless a key names another method. An atom's number is its place in the cell, and a bonded neighbour is any atom within about 1.3 times the sum of the covalent radii, which at a saddle can be a mere contact. An imaginary wavenumber is from DFT's curvature along a direction that the optimiser's model gave, so its size is a lower limit. A slab's gap and edges are those of the whole thin slab at its k-points, surface states and underside included, so they aren't the material's own. Where a molecule has no bound empty level, its LUMO is a state of its box. The dipole is the whole cell's, and is positive where its positive end is on top. Positions are those of the molecule and the atoms that hold it, with the vacuum along +z."}, "known_errors": ["This method's transition states missed our check against measurements: r²SCAN+rVV10 put 18 of 19, mostly of small molecules on silicon and metals, lower against the gas than experiments do, and was off by 0.38 eV on average (76% of their mean size, or 3.7 decades in a rate at 250 °C), and rev-vdW-DF2 by 0.30 eV (59%). A second check judged r²SCAN+rVV10's mean errors by pass marks that we fixed beforehand. Its measurements are mostly of small molecules, and its desorptions mostly of weakly bound ones, near 200 K. The 55 free-energy barriers to desorption from metals were 22% off, mostly too high, which passes, but is no better than guessing one value for all (rev-vdW-DF2 was 30% off, mostly too low, and misses). Without Au and Ag r²SCAN+rVV10's error is 32%, which would miss. The 31 on bare oxides and graphite were 18% off, which passes (rev-vdW-DF2 was 29% off, and misses). The 20 prefactors of desorption were 1.5 decades off, mostly too high, which only just passes, but is no better than guessing one value for all. The 16 free-energy barriers to a first reaction on metals were 26% off, mostly too low, which misses (rev-vdW-DF2 was 26% off, mostly too low, and misses). The 14 free-energy barriers to a layer's decomposition on metals were 51% off, mostly too high, which misses, and is no better than guessing one value for all (rev-vdW-DF2 was 50% off, and misses). The worst was four times too high, in a perfect layer that left its fragments no free site, and 3 more layers gave no value. The 10 chances that a precursor reacts at a collision were 4.2 decades off, too high in 8, which misses, and is no better than guessing one value for all (rev-vdW-DF2 was 4.0 decades off, too high in 8, and misses). About half of those references are our estimates from the dose that saturates a face, whereas the calculation is for its best site. The 12 chances that H₂ or CH₄ reacts at a collision with a metal were 1.6 decades off, too high in 12, which passes (rev-vdW-DF2 was 1.0 decades off, too high in 10, and passes). The 43 full layers' densities were 27% off, which misses. On metals the outcome was right for 42 of 43 molecules that react on heating, and 18 of 27 that leave whole, which misses. Another 5 of its slowest cases hadn't ended. No rate was checked for a precursor of Mo, Ru or Hf, on a native oxide, or for any precursor on a layer.", "In r²SCAN+rVV10, 39 bound states moved by 0.02 eV on average (1% of the binding), and by 0.2 eV at most. The tops of 34 fastest reactions moved by 0.11 eV (11% of the barrier): four were lower by 0.1 to 0.5 eV, and three were higher, the worst by 0.8 and 1.2 eV. Once a slower reaction's top fell by 0.5 eV, which made it the fastest. Both searches share their potentials and their rules for sites, so they can miss the same path.", "Outside the rates, energies are electronic ones, extrapolated to no smearing, with no zero-point, thermal or entropy terms and no spin–orbit coupling. They hold for this slab and coverage, and the slab's size wasn't varied for this case.", "The face is one ideal slab, without steps, defects or impurities other than any that its description names, and it carries one such molecule in each cell.", "These are calculated steps on ideal slabs, and no forecast of whether or where a film grows, even where the methods agree. A rule that we built on such steps called 22 of 50 published cases of selective deposition rightly (44%), where always saying “no selectivity” gets 25.", "The Al₂O₃ slab isn't in its lowest form. The values here count from the slab as it was prepared, unless they say otherwise."], "doubts": ["This is one patch of 1.1 nm² of one glass, whose sites differ from each other and from other patches'.", "Some of these results are doubtful; see the notes after them."], "binding": {"value": {"quantity": "adsorption energy, which is negative where it binds. With its sign turned it's the barrier to desorption, if none lies in the way of adsorption", "eV": {"r²SCAN+rVV10": -0.73, "HSE06-D3(BJ)": -0.89, "optB88-vdW": -0.8, "rev-vdW-DF2": -0.65, "ωB97M-V": -0.77}, "agreement": "The slab's 5 methods with dispersion agree on the sign, and span 0.24 eV, or 33% of r²SCAN+rVV10's value."}, "relaxed_poses_above_the_lowest_in_r²SCAN+rVV10_eV": "0.00, 0.01, 0.01, 0.01, 0.04, 0.06. These are the relaxations' own energies, before any search for a lower magnetic state.", "held_by": "no bond or hydrogen bond, going by distances", "shortest_distances_Å": {"its C to the face's H": 2.24}, "states": {"the surface alone": {"bonded_neighbours_Å": {"H101": "O100 0.96", "O109": "H110 0.96, Al73 1.79"}, "bader_charges_e": {"H101": 0.61, "O109": -1.41}, "gap_eV": {"r²SCAN+rVV10": 4.59, "HSE06-D3(BJ)": 5.68}, "band_edges_from_the_vacuum_eV": {"r²SCAN+rVV10": {"highest_filled": -6.72, "lowest_empty": -2.14}, "HSE06-D3(BJ)": {"highest_filled": -7.6, "lowest_empty": -1.92}}, "dipole_e_Å": -0.24}, "the free molecule": {"bonded_neighbours_Å": {"C114": "H119 1.08, C113 1.37, S115 1.71", "S115": "C114 1.71, C116 1.71", "H117": "C112 1.08"}, "bader_charges_e": {"C114": -0.24, "S115": 0.26, "H117": 0.04}, "homo_lumo_gap_eV": {"r²SCAN+rVV10": 4.88, "HSE06-D3(BJ)": 5.65}}, "the bound molecule": {"bonded_neighbours_Å": {"H101": "O100 0.96", "O109": "H110 0.96, Al73 1.78", "C114": "H119 1.08, C113 1.37, S115 1.71", "S115": "C116 1.71, C114 1.71", "H117": "C112 1.08"}, "bader_charges_e": {"H101": 0.61, "O109": -1.41, "C114": -0.28, "S115": 0.27, "H117": 0.09, "sum over the atoms from the gas": 0.03}, "gap_eV": {"r²SCAN+rVV10": 4.17, "HSE06-D3(BJ)": 4.83}, "dipole_e_Å": -0.23}}, "vibrations": {"method": "r²SCAN+rVV10, harmonic, with imaginary wavenumbers written as negative", "moving_atoms": "C4H5O2S", "zero_point_energy_less_the_reactants_eV": 0.04, "wavenumbers_per_cm": [3222, 3187, 3167, 3152, 2471, 1519, 1435, 1399, 1387, 1282, 1127, 1093, 1064, 982, 970, 903, 884, 856, 802, 764, 755, 723, 667, 620, 596, 503, 478, 429, 402, 289, 119, 92, 57, 54, 47, 43]}, "positions_Å": "Al73 2.93 -2.36 14.94; O100 7.60 1.62 16.24; H101 6.86 1.89 16.80; O109 3.13 -2.17 16.70; H110 3.18 -2.96 17.23; C112 3.89 0.78 17.96; C113 5.18 1.15 18.41; C114 5.38 2.51 18.36; S115 4.00 3.32 17.76; C116 3.13 1.85 17.58; H117 3.53 -0.25 17.94; H118 5.93 0.45 18.77; H119 6.24 3.07 18.68; H120 2.10 1.88 17.25"}, "rates": {"about": "Rates are by transition-state theory, from each named method's energies on r²SCAN+rVV10's structures, with a value for each temperature. The spread is the range of the methods' logarithms. rev-vdW-DF2 and optB88-vdW are close kin, so their agreement shows little. Gases are ideal, with their translation, rigid rotation, symmetry number and spin. Calculated vibrations are r²SCAN+rVV10's harmonic ones, of the whole molecule and of the surface's light atoms that it engages. A small imaginary one counts as real, and any under 50 cm⁻¹ is raised to that. Every site is taken to cover 0.2 nm², to match the calculated one, to ignore its neighbours and to trap each molecule that strikes it while it's empty. Desorption follows from that by detailed balance. “At once” marks a constant over kT/h, about 10¹³ s⁻¹, where this theory fails and no spread is given. Tunnelling, other conformers and a weakly bound molecule's free gliding are left out, so the spread isn't the whole error. These are single steps on an ideal face, and not rates of growth.", "celsius": [150, 250, 350, 450], "gas_pressure_Pa": 10, "log10_collisions_with_a_site_per_second": [4.4, 4.4, 4.4, 4.3], "the_whole_molecule": {"vibrations": "calculated", "entropy_of_adsorption_J_per_mol_K_at_250_C_and_1_bar": -149, "desorption": {"log10_prefactor_per_second_at_250_C": 16.0, "arrhenius_activation_energy_eV_at_250_C": {"r²SCAN+rVV10": 0.61, "rev-vdW-DF2": 0.52, "optB88-vdW": 0.68, "HSE06-D3(BJ)": 0.76, "ωB97M-V": 0.64}, "log10_rate_constant_per_second": {"r²SCAN+rVV10": [8.7, 10.1, 11.0, 11.7], "rev-vdW-DF2": [9.7, 10.9, 11.7, 12.3], "optB88-vdW": [7.8, 9.4, 10.4, 11.2], "HSE06-D3(BJ)": [6.9, 8.6, 9.8, 10.6], "ωB97M-V": [8.3, 9.8, 10.7, 11.4], "spread": [2.8, 2.3, 1.9, 1.7]}}, "log10_share_of_sites_taken_if_it_did_not_react": {"r²SCAN+rVV10": [-4.2, -5.7, -6.6, -7.3], "rev-vdW-DF2": [-5.3, -6.5, -7.4, -7.9], "optB88-vdW": [-3.4, -5.0, -6.1, -6.8], "HSE06-D3(BJ)": [-2.4, -4.2, -5.4, -6.3], "ωB97M-V": [-3.8, -5.4, -6.4, -7.1], "spread": [2.9, 2.3, 2.0, 1.6]}}}, "notes_on_the_results": {"doubts": ["One of the face's protons moved to, or well towards, another atom under the bound molecule. The binding includes that, and no barrier to it was searched for."]}, "run_times": ["placing of the adsorbate's starts, by geometry alone: 4 s on 4 vCPUs (AMD EPYC).", "relaxations with a learned potential, and not DFT, 2 runs (120 atoms): 4 to 45 s each on one shared H100.", "anneals by molecular dynamics, and relaxations with a learned potential, and not DFT (120 atoms): 41 s on one shared H100.", "search for poses with the learned potential PET-MAD-S 1.6.0 and D3 (120 atoms): 2,667 s on 16 vCPUs (AMD EPYC).", "r²SCAN+rVV10 relaxation, with the learned potential PET-MAD choosing the steps, 8 runs (111 to 120 atoms): 35 to 82 s each on 16 vCPUs (AMD EPYC).", "r²SCAN+rVV10 single point, with a search for lower electronic states, 3 runs (111 to 120 atoms): 37 to 87 s each on 16 vCPUs (AMD EPYC).", "r²SCAN+rVV10 relaxation of a molecule in the DFT code, with the learned potential PET-MAD choosing the steps (9 atoms): 40 s on 8 vCPUs (Intel Xeon).", "r²SCAN+rVV10 single point of a molecule in the DFT code, with a search for lower electronic states (9 atoms): 29 s on 8 vCPUs (AMD EPYC).", "r²SCAN+rVV10 force constants by finite differences in the DFT code, 3 runs (111 to 120 atoms): 109 to 308 s each on 16 vCPUs (AMD EPYC).", "r²SCAN+rVV10 force constants by finite differences in the DFT code (9 atoms): 503 s on 8 vCPUs (Intel Xeon).", "rev-vdW-DF2 single point, with a search for lower electronic states, 2 runs (111 to 120 atoms): 30 to 36 s each on 16 vCPUs (AMD EPYC).", "optB88-vdW single point, with a search for lower electronic states, 2 runs (111 to 120 atoms): 36 to 39 s each on 16 vCPUs (AMD EPYC).", "HSE06-D3(BJ) single point, with a search for lower electronic states (111 atoms): 14 s on one H200.", "ωB97M-V single point, with a search for lower electronic states (111 atoms): 23 s on one H200.", "rev-vdW-DF2 single point of a molecule in the DFT code, with a search for lower electronic states (9 atoms): 38 s on 8 vCPUs (Intel Xeon).", "optB88-vdW single point of a molecule in the DFT code, with a search for lower electronic states (9 atoms): 37 s on 8 vCPUs (Intel Xeon).", "HSE06-D3(BJ) single point of a molecule in the DFT code, with a search for lower electronic states (9 atoms): 62 s on 8 vCPUs (Intel Xeon).", "ωB97M-V single point of a molecule in the DFT code, with a search for lower electronic states (9 atoms): 159 s on 8 vCPUs (Intel Xeon).", "HSE06-D3(BJ) single point, with a search for lower electronic states (120 atoms): 13 s on one H100.", "ωB97M-V single point, with a search for lower electronic states (120 atoms): 24 s on one H100."]}